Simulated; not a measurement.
{"formula": "ThP2O7", "space_group": "Pa-3", "property": "phonon spectrum", "method": {"name": "harmonic phonons by finite displacements in r²SCAN", "program": "Our DFT code for the forces and phonopy 4.13 for the interpolation, with our own scripts for the force constants and sums", "known_error": "In our tests of r²SCAN, 11 of 136 crystals with a measured structure had an imaginary mode, and in 7 crystals whose lowest mode was at 20i to 73i cm⁻¹, VASP's lay within 9 cm⁻¹ of it."}, "notes": ["The force constants are from frozen waves at 4 distinct wavevectors, on a superlattice that is at least 17 Å across.", "The LO–TO splitting is from Born charges and ε∞ found by perturbation theory in our DFT code with r²SCAN.", "The optical frequencies at Γ are without the shift of the longitudinal modes.", "The zone's boundary is listed only where a wave doubles the cell.", "The dispersion's lines are in the reciprocal axes of the conventional cell, and run from Γ up to the wave that doubles the primitive cell. A point with * is interpolated, which is least sure for the lowest branches, and can make a real mode imaginary. At ζ = 0 the longitudinal modes have their shift for that direction. Only the lowest and the highest modes are listed, and … stands for the rest.", "A negative frequency is an imaginary one.", "The vibrations are calculated without spin–orbit coupling, which can shift them with such heavy atoms.", "The remaining notes are on the crystal's structure and ground state.", "A real form can lie above another if it is made at high pressure or temperature. DFT can also misrank two forms, as r²SCAN puts rutile above anatase, and hcp Co above bcc.", "The gap in r²SCAN is typically 20 to 30% too narrow, by our tests."], "caution": "Some of these results are doubtful; see the notes after them.", "values": {"has_imaginary_modes": true, "most_imaginary_frequency_cm-1": -80, "most_imaginary_at": "R", "highest_frequency_cm-1": 1242, "optical_frequencies_at_gamma_cm-1": [-70, -70, -67, -67, -67, -61, -61, -61, 41, 53, 53, 53, 67, 67, 84, 84, 84, 93, 93, 93, 96, 116, 116, 116, 154, 163, 163, 163, 173, 173, 173, 182, 186, 186, 186, 186, 186, 201, 201, 202, 202, 202, 207, 207, 207, 301, 305, 305, 305, 309, 309, 332, 332, 332, 337, 337, 337, 374, 374, 374, 379, 379, 379, 381, 381, 511, 518, 518, 518, 539, 539, 544, 544, 544, 547, 547, 547, 553, 553, 553, 561, 561, 572, 572, 572, 711, 716, 716, 716, 965, 965, 965, 965, 1064, 1064, 1065, 1065, 1065, 1075, 1075, 1075, 1078, 1078, 1083, 1083, 1083, 1101, 1101, 1101, 1122, 1156, 1161, 1161, 1161, 1231, 1231, 1231], "highest_longitudinal_frequency_at_gamma_cm-1": 1237, "frequencies_at_zone_boundary_cm-1": {"R": [-80, -80, -80, -80, -40, -40, -40, -40, 54, 54, 54, 54, 58, 58, 58, 58, 86, 86, 86, 86, 111, 111, 111, 111, 137, 137, 137, 137, 169, 169, 169, 169, 180, 180, 180, 180, 181, 181, 181, 181, 184, 184, 184, 184, 235, 235, 235, 235, 313, 313, 313, 313, 320, 320, 320, 320, 328, 328, 328, 328, 375, 375, 375, 375, 384, 384, 384, 384, 515, 515, 515, 515, 543, 543, 543, 543, 545, 545, 545, 545, 552, 552, 552, 552, 569, 569, 569, 569, 716, 716, 716, 716, 978, 978, 978, 978, 1066, 1066, 1066, 1066, 1074, 1074, 1074, 1074, 1076, 1076, 1076, 1076, 1103, 1103, 1103, 1103, 1152, 1152, 1152, 1152, 1242, 1242, 1242, 1242], "M": [-73, -73, -73, -73, -64, -64, -64, -64, 49, 49, 49, 49, 70, 70, 70, 70, 91, 91, 91, 91, 116, 116, 116, 116, 126, 126, 126, 126, 151, 151, 151, 151, 176, 176, 176, 176, 182, 182, 182, 182, 202, 202, 202, 202, 230, 230, 230, 230, 315, 315, 315, 315, 321, 321, 321, 321, 324, 324, 324, 324, 376, 376, 376, 376, 382, 382, 382, 382, 517, 517, 517, 517, 542, 542, 542, 542, 545, 545, 545, 545, 559, 559, 559, 559, 566, 566, 566, 566, 715, 715, 715, 715, 975, 975, 975, 975, 1068, 1068, 1068, 1068, 1072, 1072, 1072, 1072, 1076, 1076, 1076, 1076, 1104, 1104, 1104, 1104, 1156, 1156, 1156, 1156, 1238, 1238, 1238, 1238], "X": [-70, -70, -69, -69, -66, -66, -66, -66, 41, 41, 42, 42, 61, 61, 76, 76, 76, 76, 96, 96, 103, 103, 109, 109, 120, 120, 134, 134, 143, 143, 150, 150, 178, 178, 182, 182, 183, 183, 192, 192, 205, 205, 207, 207, 209, 209, 233, 233, 305, 305, 316, 316, 319, 319, 322, 322, 323, 323, 333, 333, 376, 376, 379, 379, 379, 379, 381, 381, 513, 513, 529, 529, 540, 540, 542, 542, 543, 543, 545, 545, 558, 558, 559, 559, 566, 566, 568, 568, 714, 714, 716, 716, 970, 970, 973, 973, 1064, 1064, 1069, 1069, 1072, 1072, 1072, 1072, 1078, 1078, 1080, 1080, 1101, 1101, 1109, 1109, 1158, 1158, 1158, 1158, 1235, 1235, 1235, 1235]}, "dispersion_cm-1": {"(ζ, 0, 0)": {"ζ = 0": [-70, -70, -67, -67, -67, -61, -61, -61, 0, 0, 0, 41, 53, 53, 53, 67, 67, 84, 84, 84, 93, 93, 94, 97, 116, 116, 116, 154, "…", 1153, 1156, 1161, 1161, 1231, 1231, 1231, 1237], "ζ = 1/4*": [-70, -69, -68, -68, -67, -64, -63, -63, 23, 23, 44, 51, 54, 62, 62, 63, "…", 1160, 1160, 1232, 1233, 1233, 1236], "ζ = 1/2": [-70, -70, -69, -69, -66, -66, -66, -66, 41, 41, 42, 42, 61, 61, 76, 76, 76, 76, 96, 96, 103, 103, 109, 109, 120, 120, 134, 134, 143, 143, "…", 1109, 1109, 1158, 1158, 1158, 1158, 1235, 1235, 1235, 1235]}, "(ζ, ζ, 0)": {"ζ = 0": [-70, -70, -67, -67, -67, -61, -61, -61, 0, 0, 0, 41, 53, 53, 53, 67, 67, 84, 84, 84, 93, 93, 94, 97, 116, 116, 116, 154, "…", 1153, 1156, 1161, 1161, 1231, 1231, 1231, 1237], "ζ = 1/4*": [-72, -72, -69, -67, -67, -64, -64, -63, 31, 43, 44, 59, 61, 62, 66, 72, "…", 1159, 1234, 1234, 1235, 1237], "ζ = 5/12*": [-73, -73, -72, -72, -66, -65, -63, -63, 46, 48, 51, 54, 60, 69, 69, 76, "…", 1157, 1237, 1238, 1238, 1238], "ζ = 1/2": [-73, -73, -73, -73, -64, -64, -64, -64, 49, 49, 49, 49, 70, 70, 70, 70, 91, 91, 91, 91, 116, 116, 116, 116, 126, 126, 126, 126, 151, 151, 151, 151, 176, 176, 176, 176, 182, 182, 182, 182, 202, 202, 202, 202, 230, 230, 230, 230, 315, 315, 315, 315, 321, 321, 321, 321, 324, 324, 324, 324, "…", 1072, 1072, 1072, 1072, 1076, 1076, 1076, 1076, 1104, 1104, 1104, 1104, 1156, 1156, 1156, 1156, 1238, 1238, 1238, 1238]}, "(ζ, ζ, ζ)": {"ζ = 0": [-70, -70, -67, -67, -67, -61, -61, -61, 0, 0, 0, 41, 53, 53, 53, 67, 67, 84, 84, 84, 93, 93, 94, 97, 116, 116, 116, 154, "…", 1153, 1156, 1161, 1161, 1231, 1231, 1231, 1237], "ζ = 1/4*": [-75, -75, -75, -70, -64, -64, -56, -56, 38, 46, 46, 59, 59, 60, 76, 76, 79, 89, 97, 98, 98, 110, 110, 115, "…", 1156, 1158, 1158, 1236, 1236, 1236, 1238], "ζ = 1/2": [-80, -80, -80, -80, -40, -40, -40, -40, 54, 54, 54, 54, 58, 58, 58, 58, 86, 86, 86, 86, 111, 111, 111, 111, 137, 137, 137, 137, 169, 169, 169, 169, 180, 180, 180, 180, 181, 181, 181, 181, 184, 184, 184, 184, 235, 235, 235, 235, 313, 313, 313, 313, 320, 320, 320, 320, 328, 328, 328, 328, "…", 1074, 1074, 1074, 1074, 1076, 1076, 1076, 1076, 1103, 1103, 1103, 1103, 1152, 1152, 1152, 1152, 1242, 1242, 1242, 1242]}}, "density_of_states": {"bin_width_cm-1": 100, "percent_of_modes": [10, 18, 5, 17, 0, 17, 0, 3, 0, 3, 10, 7, 3], "percent_imaginary": 6.7}, "mean_frequency_cm-1": null, "zero_point_energy_meV_per_atom": null, "vibrational_entropy_J_per_K_mol_atoms": null, "isochoric_heat_capacity_J_per_K_mol_atoms": null}, "structure": {"cell": {"a": 8.983}, "sites": [["Th", "4a", 0, 0, 0], ["P", "8c", 0.3988, 0.3988, 0.3988], ["O", "4b", 0.5, 0.5, 0.5], ["O", "24d", 0.0557, 0.7392, 0.4291]], "relaxed_in": "r²SCAN", "starting_structure": "a calculated one from the Materials Project"}, "ground_state": {"method": "r²SCAN", "program": "our DFT code", "energy_above_hull_meV_per_atom": 19, "magnetic_order": "none"}, "notes_on_the_results": {"notes": ["There are imaginary modes at 4 of the 4 wavevectors that were calculated. The lowest calculated mode is 80i cm⁻¹ at R. It has 98% of its kinetic energy on O. O moves furthest. So the crystal would distort at 0 K, unless zero-point motion prevents it. Heat can make such a structure stable, which harmonic phonons can't show.", "The sums over the modes don't count as values, since they need every mode to be real. With every imaginary mode, which is 6.7% of all, taken as a real one of the same size, the sums over the zone give a mean frequency of 479 cm⁻¹, a zero-point energy of 89.0 meV per atom, and at 298 K an entropy of 20.3 and a heat capacity of 16.5 J/(K·mol of atoms). The lowest gap in the spectrum runs from 276 to 301 cm⁻¹.", "The remaining notes are on the crystal's structure and ground state.", "Another structure of this formula, one built by analogy with a form of UP₂O₇, in space group P2_12_12_1, lies 7 meV per atom below the crystal."]}, "run_times": {"this_property": ["Our DFT code, r²SCAN single point (40 atoms, 16 k-points): 23 s on 4 vCPUs (AMD EPYC).", "Our DFT code, r²SCAN single point, 47 runs: from 16 s (40 atoms, 16 k-points) to 45 s (80 atoms, 8 k-points) on 16 vCPUs (AMD EPYC), summing to 22 min.", "Our DFT code, r²SCAN DFPT permittivity and Born charges with their ground state (40 atoms, 3×3×3 k-mesh, further k-points of its own for the field's response): 28 s on 16 vCPUs (AMD EPYC).", "phonopy, phonon spectrum and thermal properties from given force constants (40 atoms): 11 s on 4 vCPUs (Intel Xeon).", "phonopy, phonon density of states from given force constants (40 atoms): 3 s on 4 vCPUs (Intel Xeon).", "phonopy, phonon dispersion from given force constants (40 atoms): 3 s on 4 vCPUs (Intel Xeon).", "Together these used 6.0 vCPU-hours."]}}